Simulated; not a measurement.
{"formula": "ScHf2NbC4", "space_group": "P2/m", "property": "orbital make-up of the electronic states", "method": {"name": "r²SCAN, with Löwdin's projections of the states", "program": "our DFT code", "known_error": "In our tests on 61 crystals, our DFT code and VASP agreed within 0.05 eV on a centre and 1 point on a share nine times in ten, but another choice of orbitals often changes a share by 10 to 60% of itself, and typically moves a centre by 0.1 eV, or by 0.3 for an early metal's d and 0.7 for a metal's p."}, "notes": ["Our DFT code projects the states on free atoms' orbitals, made orthogonal by Löwdin's method, and our own script averages over energy, so counts and shares are approximate.", "A shell's centre is the mean energy of the middle 80% of its filled states, over all its element's atoms, and its marks are the means around their 10% and 90% points. Its count includes its share of the bonds, so a formally empty shell has one too.", "Energies are from the Fermi level, and states are counted down to −17 eV. A shell may have gaps between its marks, so its centre is a mean and needn't be a level. Weight in a distant band can pull a mark far out, and the centre too.", "Densities of states are of both spins, and are converged to about 5%, except beside narrow peaks and in dips. Those at the Fermi level are averaged over about 0.1 eV, so beside a steep edge they take in its tail.", "The rest of the states lies in shells that aren't named, such as most elements' outer s, or in no orbital, as between the atoms. Most metals' empty p shells aren't projected on, so their neighbours' counts and shares take in part of that weight.", "The d shell of Sc is wide enough to take in part of the neighbours' states, so its weight in the filled states and at the Fermi level can be too high.", "These states are calculated without spin–orbit coupling, which would split Hf 5d."], "structure": {"cell": {"a": 5.608, "b": 3.248, "c": 5.63, "beta": 109.22}, "sites": [["Sc", "1a", 0, 0, 0], ["Hf", "1e", 0.5, 0.5, 0], ["Hf", "1g", 0.5, 0, 0.5], ["Nb", "1f", 0, 0.5, 0.5], ["C", "2m", 0.2455, 0, 0.7436], ["C", "2n", 0.2497, 0.5, 0.2577]], "relaxed_in": "r²SCAN", "starting_structure": "a calculated one from the Alexandria database"}, "values": {"filled_shells": {"Sc 3d": {"electrons_per_atom": 1.8, "centre_eV": null, "lower_mark_eV": null, "upper_mark_eV": -1.0}, "Hf 5d": {"electrons_per_atom": 2.8, "centre_eV": null, "lower_mark_eV": null, "upper_mark_eV": -1.5}, "Nb 4d": {"electrons_per_atom": 3.7, "centre_eV": null, "lower_mark_eV": null, "upper_mark_eV": -1.6}, "C 2p": {"electrons_per_atom": 3.3, "centre_eV": -2.79, "lower_mark_eV": -4.7, "upper_mark_eV": -1.1}}, "states_at_the_fermi_level_per_eV_per_atom": 0.13, "mean_states_per_eV_per_atom_in_ranges_from_the_fermi_level": {"−1.5 to 0 eV": 0.29, "−0.3 to 0 eV": 0.13, "0 to 0.3 eV": 0.13, "0 to 1.5 eV": 0.2}, "shares_at_the_fermi_level_percent": {"C 2p": 63, "Hf 5d": 14, "Nb 4d": 13, "Sc 3d": 7, "the rest": 4}, "states_at_the_fermi_level_per_eV_per_atom_of_its_element": {"Sc 3d": 0.071, "Hf 5d": 0.078, "Nb 4d": 0.13, "C 2p": 0.17}}, "ground_state": {"method": "r²SCAN", "program": "our DFT code", "energy_above_hull_meV_per_atom": 19, "magnetic_order": "none"}, "notes_on_the_results": {"notes": ["Part of Sc 3d lies far down, among the s bands, which pull its lower mark down to −8.9 eV, and can pull its centre too, which comes out at −2.83 eV, so neither is given as a value.", "Part of Hf 5d lies far down, among the s bands, which pull its lower mark down to −10.4 eV, and can pull its centre too, which comes out at −3.79 eV, so neither is given as a value.", "Part of Nb 4d lies far down, among the s bands, which pull its lower mark down to −9.2 eV, and can pull its centre too, which comes out at −3.69 eV, so neither is given as a value.", "Within 1.5 eV of the Fermi level the density of states, per eV and atom and averaged over about 0.1 eV, is highest (0.46) at −1.20 eV. Within 1.5 eV of the Fermi level it is lowest (0.13) at −0.20 eV."]}, "run_times": {"this_property": ["Our DFT code, r²SCAN single point with density of states (8 atoms, 539 k-points, 3,380-point k-mesh for the density of states): 28 s on 16 vCPUs (AMD EPYC)."]}}